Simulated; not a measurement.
{"formula": "IrSn3S", "space_group": "C2/c", "property": "orbital make-up of the electronic states", "method": {"name": "r²SCAN, with Löwdin's projections of the states", "program": "our DFT code", "known_error": "In our tests on 61 crystals, our DFT code and VASP agreed within 0.05 eV on a centre and 1 point on a share nine times in ten, but another choice of orbitals often changes a share by 10 to 60% of itself, and typically moves a centre by 0.1 eV, or by 0.3 for an early metal's d and 0.7 for a metal's p."}, "notes": ["Our DFT code projects the states on free atoms' orbitals, made orthogonal by Löwdin's method, and our own script averages over energy, so counts and shares are approximate.", "A shell's centre is the mean energy of the middle 80% of its filled states, over all its element's atoms, and its marks are the means around their 10% and 90% points. Its count includes its share of the bonds, so a formally empty shell has one too.", "Energies are from the valence-band top, and states are counted down to −12 eV, or −17 for Sn 5s, Sn 5p and S 3p. A shell may have gaps between its marks, so its centre is a mean and needn't be a level. Weight in a distant band can pull a mark far out, and the centre too.", "The shares of the highest filled and the lowest empty state are means over any states that are degenerate with them. Those within 0.3 eV can differ, since a flatter band nearby can outweigh that state.", "The rest of the states lies in shells that aren't named, such as most elements' outer s, or in no orbital, as between the atoms. Most metals' empty p shells aren't projected on, so their neighbours' counts and shares take in part of that weight.", "These states are calculated without spin–orbit coupling, which would split Ir 5d and Sn 5p, and could mix or swap the make-up of the band edges.", "The remaining notes are on the crystal's structure and ground state.", "The ground state's two gaps alone don't show whether spin–orbit coupling has inverted the bands."], "caution": "Some of these results are doubtful; see the notes after them.", "structure": {"cell": {"a": 11.92, "b": 7.1, "c": 11.949, "beta": 109.49}, "sites": [["Ir", "4c", 0.25, 0.25, 0], ["Ir", "4e", 0, 0.241, 0.25], ["Sn", "8f", 0.0466, 0.1878, 0.0465], ["Sn", "8f", 0.1479, 0.4992, 0.8456], ["Sn", "8f", 0.1688, 0.0014, 0.8366], ["S", "8f", 0.1447, 0.2657, 0.6503]], "relaxed_in": "r²SCAN", "starting_structure": "a calculated one from the Alexandria database"}, "values": {"filled_shells": {"Ir 5d": {"electrons_per_atom": 8.1, "centre_eV": -3.33, "lower_mark_eV": -5.4, "upper_mark_eV": -2.1}, "Sn 5s": {"electrons_per_atom": 1.6, "centre_eV": -7.4, "lower_mark_eV": -9.8, "upper_mark_eV": -2.8}, "Sn 5p": {"electrons_per_atom": 2.3, "centre_eV": -3.71, "lower_mark_eV": null, "upper_mark_eV": -1.0}, "S 3p": {"electrons_per_atom": 4.6, "centre_eV": -3.74, "lower_mark_eV": -7.0, "upper_mark_eV": -1.8}}, "shares_within_0.3_eV_of_the_valence_band_top_percent": {"Sn 5p": 77, "Ir 5d": 10, "Sn 5s": 5, "S 3p": 2, "the rest": 6}, "shares_within_0.3_eV_of_the_conduction_band_bottom_percent": {"Sn 5p": 38, "Ir 5d": 27, "Sn 5s": 18, "S 3p": 8, "the rest": 9}, "shares_of_the_highest_filled_state_percent": {"Sn 5p": 89, "Ir 5d": 3, "S 3p": 1, "the rest": 7}, "shares_of_the_lowest_empty_state_percent": {"Ir 5d": 52, "Sn 5s": 35, "Sn 5p": 9, "the rest": 4}}, "ground_state": {"method": "r²SCAN", "program": "our DFT code", "energy_above_hull_meV_per_atom": 15, "magnetic_order": "none"}, "notes_on_the_results": {"notes": ["Part of Sn 5p lies far down, among the s bands, which pull its lower mark down to −8.8 eV, so that isn't given as a value.", "At the valence-band top the band is so light that few k-points lie near it, so the shares within 0.3 eV of it may be off by 10 points.", "The remaining notes are on the crystal's structure and ground state.", "In r²SCAN, a gap as narrow as this crystal's is often half the real one, or less."]}, "run_times": {"this_property": ["Our DFT code, r²SCAN single point with density of states (20 atoms, 75 k-points, 405-point k-mesh for the density of states): 86 s on 16 vCPUs (Intel Xeon)."]}}